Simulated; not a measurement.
{"formula": "La2Ag5Cl12", "space_group": "P-1", "property": "plasma frequency and Fermi velocity", "method": {"name": "r²SCAN+rVV10", "program": "The DFT code and BoltzTraP2 26.3.1", "known_error": "In our tests on 28 metals, its plasma frequencies missed the measured ones by 13% in the median and were mostly too high, most of all in the magnets Fe and FeSn, at 1.7 and 2.6 times the measured."}, "notes": ["BoltzTraP2 interpolated the bands from 662 irreducible k-points. The sums over the Fermi surface are at 300 K, without spin–orbit coupling. The plasma frequency is Drude's, unscreened. All electrons are taken to have one mean free path λ, which isn't calculated. Correlations that make electrons heavier are left out."], "caution": "Some of these results are doubtful; see the notes after them.", "structure": {"cell": {"a": 7.317, "b": 7.571, "c": 10.757, "alpha": 79.06, "beta": 53.77, "gamma": 73.86}, "sites": [["Ag", "1a", 0, 0, 0], ["Ag", "2i", 0.2127, 0.4133, 0.1373], ["Ag", "2i", 0.2989, 0.8981, 0.1389], ["La", "2i", 0.3821, 0.2992, 0.4297], ["Cl", "2i", 0.1596, 0.6197, 0.3355], ["Cl", "2i", 0.2557, 0.193, 0.9675], ["Cl", "2i", 0.1922, 0.1303, 0.3372], ["Cl", "2i", 0.2429, 1.0144, 0.6703], ["Cl", "2i", 0.3122, 0.6902, -0.0625], ["Cl", "2i", 0.2665, 0.4994, 0.6777]], "relaxed_in": "r²SCAN+rVV10", "starting_structure": "a calculated one from the Alexandria database"}, "values": {"plasma_frequency_eV": 0.91, "rms_fermi_velocity_1e5_m_per_s": 1.87, "resistivity_times_mean_free_path_1e-16_ohm_m2": 114, "lowest_plasma_frequency_eV": 0.21, "highest_plasma_frequency_eV": 1.52, "resistivity_times_mean_free_path_along_best_axis_1e-16_ohm_m2": 40.9, "resistivity_times_mean_free_path_along_worst_axis_1e-16_ohm_m2": null}, "ground_state": {"method": "r²SCAN+rVV10", "program": "dft", "energy_above_hull_meV_per_atom": 49, "magnetic_order": "none"}, "notes_on_the_results": {"notes": ["The plasma frequency is 1.52 eV along b, 0.32 at 16° from a and 0.21 normal to the ab plane, with a root mean square of 0.91. On their own k-mesh, these sums have 0.22 states per eV and atom at the Fermi level.", "The resistivity times λ is 40.9 × 10⁻¹⁶ Ω m² along b, 807 at 16° from a and 1800 at 2° from the normal to the ab plane, with a harmonic mean of 114. A product of over 999 isn't given as a value, since it is only rough, and the k-mesh's noise can make it far too low.", "Its free electrons move almost only along one direction. Such a metal often opens a gap by a Peierls distortion, which needs a larger cell or less symmetry than the relaxation allows.", "The remaining notes are on the crystal's structure and ground state.", "The crystal's relaxation moved far from the starting structure.", "By the formula's charges, there are holes on its Ag or its anions, which r²SCAN+rVV10 may spread too far. So the real crystal may have moments or a gap, as most other salts with such holes do in our calculations."]}, "run_times": {"this_property": ["r²SCAN+rVV10 single point with band energies, 5 runs (19 atoms, 120 k-points): from 49 s (bands at 91 k-points) to 1.8 min (bands at 320 k-points) on 16 vCPUs (Intel Xeon), summing to 6.9 min.", "BoltzTraP2, band interpolation and Boltzmann transport, 3 runs (19 atoms, 5 bands): from 2 s (91 irreducible k-points) to 3 s (662 irreducible k-points) on 4 vCPUs (AMD EPYC), summing to 8 s.", "Together these used 1.8 vCPU-hours."]}}